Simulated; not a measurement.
{"subject": "Diffusion of one W adatom on Al(111)", "series": ["Adatoms on Al(111), in which the adatom changes", "W adatoms on metals' close-packed faces, in which the substrate's metal changes"], "substrate": "The cell has Al₆₄ and one adatom, in 11.28 × 11.28 Å at 60°, and is 22.4 Å high. It was cut from the fcc crystal (a = 3.990 Å in r²SCAN+rVV10), with close-packed rows along x, and its lowest 32 atoms are held. The clean slab was relaxed in each semilocal method, also from one random shake, which found nothing lower by over 0.02 eV. No other reconstruction was tried, whatever the real face does.", "method": {"r²SCAN+rVV10": "Plane-wave PAW in the DFT code, with a cutoff of 450 eV (the middle of a smooth one), 3 × 3 k-points centred on Γ, Gaussian smearing of 0.15 eV extrapolated to zero, and a dipole correction. Spin is collinear, with a free moment. Each site and saddle is converged to 0.03 eV/Å on DFT's own forces, and each saddle's DFT curvature along its path is negative or nearly zero, unless a doubt says otherwise. Forces had an SCF tolerance of 1e-6 eV an atom, which is looser than the default. Each energy had the default, and the program's search for lower electronic states.", "PBEsol": "Converged in the same way at its own lattice constant (+0.6%), with a cutoff of 420 eV. r²SCAN+rVV10's points didn't give its barriers, so it had a search of its own, from those paths.", "RPBE": "Converged in the same way at its own lattice constant (+1.9%), with a cutoff of 420 eV. Its points began at r²SCAN+rVV10's, and it had no search of its own for other sites or paths.", "search": "The learned potential PET-MAD-S v1.6.0, corrected to this case's 50 r²SCAN+rVV10 points, proposed the structures. From 6 unlike places it found 3 sites and traced 4 paths between sites, and 6 exchanges with one surface atom, of which DFT followed the lowest if it came within about 0.6 eV of the hops. Every energy here is DFT's, but which sites a saddle joins, and the stability of each point in other directions, rest on that corrected potential.", "left_out": "The energies have no zero-point or thermal part, and no spin–orbit coupling. The cell is neutral, and the surface has no defects but those named."}, "known_errors": ["Against 87 measured barriers on flat faces, mostly of metals, r²SCAN+rVV10's median error is 26% (0.08 eV), more often too high than too low, which misses our mark of 20%. Between cases that share an adatom or a substrate and differ by over 0.1 eV, it has the right order in 169 of 186 pairs, with a mean error of 47% of the mean difference. The measurements have errors too, and those of different laboratories sometimes differ severalfold. On the 67 that all three have, the median errors are 25% in r²SCAN+rVV10, 26% in PBEsol and 19% in RPBE.", "Against 26 measured adsorption energies of metal atoms, nearly all on metals, r²SCAN+rVV10's median error is 26% (0.53 eV; always guessing the measured median gives 15%), and it binds too strongly in 21. That misses our mark of 10%.", "A harder search from other starts, begun on another potential, was made for 24 random cases of this sort. It changed none of 31 barriers by over 0.03 eV, and 2 more had a value in only one of the searches. Rearranged structures are only met by chance, and it met one over 0.1 eV below the usual search's lowest in 1 of those cases. In one its lowest site was 1.6 eV (20%) higher.", "In 15 random cases on flat metals, two more layers with a finer k-mesh and more vacuum changed barriers by a mean of 0.01 eV (2% of their mean size) and at most 0.03 eV, and adsorption energies by a mean of 0.04 eV (1% or less of their mean size) and at most 0.14 eV. In 1 case the larger cell gave no barrier. In one more the two cells' lowest sites were unlike structures, 2.8 eV apart.", "In 11 random cases on flat metals, a wider cell changed barriers by a mean of 0.01 eV (3% of their mean size) and at most 0.07 eV, and adsorption energies by a mean of 0.04 eV (1% of their mean size) and at most 0.11 eV. In one more the two cells' lowest sites were unlike structures, 1.1 eV apart."], "meanings": "An adsorption energy is from the clean slab and the free atom, and is negative where the atom binds. A barrier for hopping is the highest saddle on the lowest route that was found from the adatom's lowest site to a copy of it, less that site's energy. A structure counts as rearranged, and not as a site, if an atom of the slab has left its place, or if the adatom lies over 2 Å below where it would touch the slab from above (by covalent radii). In an exchange the adatom takes a surface atom's place, and that atom becomes the adatom. Its barrier also counts from the lowest site.", "doubts": ["Some of these results are doubtful; see the notes after them."], "energies_eV": {"barrier for hopping, in the easiest direction": {"r²SCAN+rVV10": 0.21, "PBEsol": 0.198, "RPBE": 0.215}, "barrier for exchange with a surface atom": {"r²SCAN+rVV10": 0.225, "PBEsol": 0.114, "RPBE": 0.09}, "adsorption energy": {"r²SCAN+rVV10": -3.652, "PBEsol": -4.684, "RPBE": -3.631}, "energy after an exchange, from the adatom's lowest site": {"r²SCAN+rVV10": -3.461}}, "agreement_between_methods": ["The barrier for hopping spans 0.017 eV among these 3 methods, or 8% of their mean size.", "The adsorption energy spans 1.053 eV among these 3 methods, or 26% of their mean size.", "Of the easiest hop and exchange, exchange is lower in PBEsol and RPBE, while the two lie within 0.02 eV in r²SCAN+rVV10.", "They agree on the sign of each energy that more than one of them gives."], "rates_per_second": {"about": "At 25, 100, 250 and 400 °C, for crossing one copy of that saddle from the site that its barrier counts from, by transition-state theory with no tunnelling or recrossing. The prefactors haven't been checked against measurements, and an error of 0.1 eV in a barrier changes a rate 49-fold at 25 °C and 5.6-fold at 400 °C.", "hopping, in the easiest direction": {"prefactor": "6.2e12, 7.8e12, 1.1e13, 1.4e13 (assumed to be kT/h, so these rates may be tenfold off or more)", "r²SCAN+rVV10": "1.8e9, 1.1e10, 1.0e11, 3.8e11", "PBEsol": "2.8e9, 1.6e10, 1.3e11, 4.6e11", "RPBE": "1.4e9, 9.7e9, 9.3e10, 3.4e11", "fastest_over_slowest": "1.9, 1.7, 1.5, 1.3"}, "exchange with a surface atom": {"prefactor": "6.2e12, 7.8e12, 1.1e13, 1.4e13 (assumed to be kT/h, so these rates may be tenfold off or more)", "note": "The barrier is under 3 kT from 100 °C in RPBE, and from 250 °C in PBEsol. The motion is then no longer by separate hops, and the rate is only a scale.", "r²SCAN+rVV10": "9.8e8, 7.1e9, 7.4e10, 2.9e11", "PBEsol": "7.3e10, 2.2e11, 8.7e11, 2.0e12", "RPBE": "1.9e11, 4.7e11, 1.5e12, 3.0e12", "fastest_over_slowest": "1.9e2, 67, 20, 10"}}, "routes_in_r²SCAN+rVV10": {"barrier for hopping, in the easiest direction": "Routes of this height span the whole plane. On the corrected potential one of them has 3 moves, of 0.6, 0.6 and 1.7 Å, and advances by (1.4, 2.5) Å.", "barrier for exchange with a surface atom": "On the corrected potential the Al atom that is pushed out ends 2.0 Å from where the adatom was."}, "sites_and_saddles_in_r²SCAN+rVV10": {"lowest site": {"place": "a bridge", "nearest_neighbours_A": "2 Al at 2.45, 1 Al at 2.62, 1 Al at 2.71", "height_over_the_clean_slab's_outermost_atom_A": 1.68, "most_displaced_atom_of_the_slab": "Al, by 0.40 Å", "adatom's_Hirshfeld_moment_muB": 1.76, "cell's_moment_muB": 1.75, "change_in_the_work_function_eV": -0.2, "atoms_around_the_adatom_A": "W 0.00 0.00 0.00; Al 1.67 0.16 -1.78; Al -1.68 0.16 -1.78; Al 0.00 -2.17 -1.48; Al 0.00 2.34 -1.37; Al 0.00 -0.65 -3.98; Al 2.90 -2.34 -1.65; Al -2.90 -2.34 -1.65"}, "saddle of the hop": {"energy_over_the_lowest_site_eV": 0.21, "place": "0.7 Å from an fcc hollow (above no atom of the second layer)", "nearest_neighbours_A": "1 Al at 2.40, 1 Al at 2.56, 1 Al at 2.58, 1 Al at 2.87", "height_over_the_clean_slab's_outermost_atom_A": 1.59, "most_displaced_atom_of_the_slab": "Al, by 0.53 Å", "adatom's_Hirshfeld_moment_muB": 1.98, "cell's_moment_muB": 2.06, "change_in_the_work_function_eV": -0.09, "adatom's_rough_share_of_the_motion_along_the_path": 0.45, "atoms_around_the_adatom_A": "W 0.00 0.00 0.00; Al 1.15 -0.56 -2.03; Al -2.06 -0.33 -1.48; Al -0.66 2.03 -1.46; Al -0.48 -2.57 -1.19; Al 2.09 1.84 -1.23; Al 2.39 -2.92 -1.57; Al 3.80 -0.48 -1.57; Al -0.58 -1.24 -3.94"}, "saddle of the exchange": {"energy_over_the_lowest_site_eV": 0.225, "nearest_neighbours_A": "2 Al at 2.41, 1 Al at 2.45, 1 Al at 2.81", "height_over_the_clean_slab's_outermost_atom_A": 1.23, "most_displaced_atom_of_the_slab": "Al, by 0.73 Å", "adatom's_Hirshfeld_moment_muB": 1.18, "cell's_moment_muB": 1.33, "change_in_the_work_function_eV": -0.13, "adatom's_rough_share_of_the_motion_along_the_path": 0.24, "atoms_around_the_adatom_A": "W 0.00 0.00 0.00; Al -1.91 0.88 -1.19; Al 1.91 0.88 -1.19; Al 0.00 -2.21 -1.06; Al 0.00 -0.13 -2.81; Al 0.00 2.78 -1.00; Al -2.73 -1.74 -1.10; Al 2.73 -1.74 -1.10"}, "end of the exchange": {"energy_over_the_lowest_site_eV": -3.461, "nearest_neighbours_A": "1 Al at 2.53, 1 Al at 2.68, 2 Al at 2.69, 4 Al at 2.76, 2 Al at 2.84", "height_over_the_clean_slab's_outermost_atom_A": -0.19, "most_displaced_atom_of_the_slab": "Al, by 2.36 Å, with its neighbours 1 W at 2.53 Å", "place": "in the place of the atom that it pushed out", "adatom's_Hirshfeld_moment_muB": 0.07, "cell's_moment_muB": 0.22, "change_in_the_work_function_eV": 0.04, "atoms_around_the_adatom_A": "W 0.00 0.00 0.00; Al -1.06 -0.63 2.21; Al -0.03 1.61 -2.15; Al 1.38 -0.83 -2.15; Al -1.41 -0.82 -2.13; Al 1.37 2.38 0.18; Al 2.75 -0.01 0.18; Al -1.40 2.38 0.16; Al 1.36 -2.40 0.16; Al -2.83 0.00 0.15; Al -1.42 -2.46 0.14; Al 2.82 1.63 -2.15; Al -2.88 1.63 -2.16; Al -0.03 -3.32 -2.16"}, "other site 1": {"energy_over_the_lowest_site_eV": 0.079, "place": "0.5 Å from an hcp hollow (above an atom of the second layer)", "nearest_neighbours_A": "1 Al at 2.40, 2 Al at 2.52", "height_over_the_clean_slab's_outermost_atom_A": 1.52, "most_displaced_atom_of_the_slab": "Al, by 0.52 Å", "adatom's_Hirshfeld_moment_muB": 1.32, "cell's_moment_muB": 1.32, "change_in_the_work_function_eV": -0.12, "atoms_around_the_adatom_A": "W 0.00 0.00 0.00; Al 1.29 0.75 -1.88; Al -0.61 -1.97 -1.44; Al -2.01 0.46 -1.44; Al 2.11 -1.69 -1.12; Al -0.41 2.68 -1.12; Al -0.45 -0.26 -3.82"}}, "in_the_other_searches": {"PBEsol": {"lowest site": {"place": "0.5 Å from an hcp hollow (above an atom of the second layer)", "nearest_neighbours_A": "1 Al at 2.39, 2 Al at 2.50, 2 Al at 2.80", "size_of_the_adatom's_moment_muB": 0.0}, "saddle of the easiest hop": {"place": "0.5 Å from a bridge", "nearest_neighbours_A": "1 Al at 2.38, 1 Al at 2.49, 1 Al at 2.57, 1 Al at 2.68", "size_of_the_adatom's_moment_muB": 0.0}}}, "clean_surface": {"work_function_eV": {"r²SCAN+rVV10": 4.14, "PBEsol": 4.09, "RPBE": 3.94}}, "free_atom": {"moment_muB": {"r²SCAN+rVV10": 6.0, "PBEsol": 6.0, "RPBE": 6.0}, "note": "Each is that method's lowest state, while the real atom has 4 unpaired electrons (by ASE's table)."}, "notes_on_the_results": {"doubts": ["PBEsol converged on a lower saddle than the one given, which the search's last paths don't include, so it may have missed a lower route.", "The separate search in PBEsol gave a lower barrier for exchange with a surface atom. Its saddle isn't quite r²SCAN+rVV10's, so the difference may be a missed path's, and not the functional's.", "The methods give the adatom unlike spins at its lowest site, with 1.8 μB in r²SCAN+rVV10, 0.0 μB in PBEsol and 0.0 μB in RPBE."]}, "run_times": ["r²SCAN+rVV10 relaxation of a bulk metal in the DFT code (1 atoms): 7 s on 8 vCPUs (AMD EPYC).", "r²SCAN+rVV10 relaxation of a clean slab (64 atoms): 74 s on 16 vCPUs (AMD EPYC).", "search for sites and paths on the learned potential PET-MAD-S v1.6.0 (65 atoms): 795 s on 8 vCPUs (AMD EPYC).", "r²SCAN+rVV10 single points that steer the search in the DFT code, 8 runs (65 atoms): 68 to 230 s each on 16 vCPUs (AMD EPYC 9755, Intel Xeon, Intel Xeon 6975P-C, Intel Xeon Platinum 8488C).", "search for sites and paths on the learned potential PET-MAD-S v1.6.0, corrected to the DFT points so far, 23 runs (65 atoms): 224 to 928 s each on 8 vCPUs (AMD EPYC, Intel Xeon).", "r²SCAN+rVV10 points that settle a minimum, and its search for lower states, in the DFT code, 3 runs (65 atoms): 225 to 327 s each on 16 vCPUs (AMD EPYC, Intel Xeon).", "r²SCAN+rVV10 points that settle a saddle, and its search for lower states, in the DFT code, 7 runs (65 atoms): 189 to 627 s each on 16 vCPUs (AMD EPYC, Intel Xeon, Intel Xeon 6975P-C, Intel Xeon Platinum 8488C).", "r²SCAN+rVV10 single point of a clean slab, with the search for lower states, in the DFT code (64 atoms): 85 s on 16 vCPUs (AMD EPYC).", "r²SCAN+rVV10 states of a free atom in the DFT code (1 atoms): 31 s on 8 vCPUs (AMD EPYC).", "PBEsol relaxation of a bulk metal in the DFT code (1 atoms): 5 s on 8 vCPUs (AMD EPYC).", "PBEsol relaxation of a clean slab, 2 runs (64 atoms): 7 to 40 s each on 16 vCPUs (AMD EPYC).", "PBEsol single point of a clean slab, with the search for lower states, in the DFT code (64 atoms): 60 s on 16 vCPUs (AMD EPYC).", "PBEsol states of a free atom in the DFT code (1 atoms): 13 s on 8 vCPUs (AMD EPYC).", "PBEsol points that settle a minimum, and its search for lower states, in the DFT code, 4 runs (65 atoms): 100 to 304 s each on 16 vCPUs (AMD EPYC, Intel Xeon).", "PBEsol points that settle a saddle, and its search for lower states, in the DFT code, 4 runs (65 atoms): 153 to 400 s each on 16 vCPUs (AMD EPYC, AMD EPYC 9755, Intel Xeon).", "PBEsol single points that steer the search in the DFT code, 2 runs (65 atoms): 40 to 48 s each on 16 vCPUs (AMD EPYC, Intel Xeon).", "PBEsol points that settle a minimum, and its search for lower states, in the DFT code, 3 runs (65 atoms): 24 to 40 s each on one H100.", "RPBE relaxation of a bulk metal in the DFT code (1 atoms): 6 s on 8 vCPUs (AMD EPYC).", "RPBE relaxation of a clean slab, 2 runs (64 atoms): 7 to 44 s each on 16 vCPUs (AMD EPYC).", "RPBE single point of a clean slab, with the search for lower states, in the DFT code (64 atoms): 57 s on 16 vCPUs (AMD EPYC).", "RPBE states of a free atom in the DFT code (1 atoms): 13 s on 8 vCPUs (AMD EPYC).", "RPBE points that settle a minimum, and its search for lower states, in the DFT code, 2 runs (65 atoms): 169 to 240 s each on 16 vCPUs (Intel Xeon, Intel Xeon 6975P-C).", "RPBE points that settle a saddle, and its search for lower states, in the DFT code, 3 runs (65 atoms): 157 to 356 s each on 16 vCPUs (AMD EPYC, AMD EPYC 9755, Intel Xeon 6975P-C).", "PBEsol points that settle a saddle, and its search for lower states, in the DFT code, 4 runs (65 atoms): 26 to 37 s each on one H100.", "PBEsol single points that steer the search in the DFT code, 2 runs (65 atoms): 9 to 12 s each on one H100.", "RPBE points that settle a saddle, and its search for lower states, in the DFT code (65 atoms): 36 s on one H100."]}